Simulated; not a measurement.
{"formula": "Ti5O8", "space_group": "P1", "property": "refractive index and optical absorption", "method": {"name": "r²SCAN+U by independent particles, moved to HSE06's gap, without excitons, local fields, phonons or spin–orbit coupling", "program": "dft", "known_error": "We have no test on magnets, and in our tests on 54 other crystals with direct gaps over 1.2 eV, it missed the refractive index measured below the gap by 3% on average."}, "notes": ["In a magnet one shift for all transitions is crude, and those within an ion's own shell, which colour many such crystals, are missing.", "HSE06 can hold up moments and open a false gap in a compound that is really a metal, as many with one d electron or a mixed valence are.", "The onsets share the error of HSE06's gap. In our tests on seven magnetic oxides of Ti or V, HSE06's gap was 0.9 to 2.2 eV wider than the measured one.", "Coordinates of k are in the reciprocal axes of the conventional cell.", "The remaining notes are on the crystal's structure and ground state.", "r²SCAN+U can choose the wrong magnetic order, or give one to a crystal that really has none.", "A U can give moments to a compound with one d electron that really has none, as it does the metal SrVO₃, and VO₂, whose ions really pair."], "caution": "Some of these results are doubtful; see the notes after them.", "structure": {"cell": {"a": 5.59, "b": 9.075, "c": 9.072, "alpha": 68.39, "beta": 85.14, "gamma": 85.25}, "sites": [["Ti", "1a", 0, 0, 0], ["Ti", "1a", 0.0031, 0.2543, 0.2472], ["Ti", "1a", 0.0106, 0.7543, 0.7553], ["Ti", "1a", 0.0938, 0.1703, 0.6344], ["Ti", "1a", 0.0868, 0.8998, 0.405], ["Ti", "1a", 0.0962, 0.6464, 0.1613], ["Ti", "1a", 0.1022, 0.408, 0.8853], ["Ti", "1a", 0.5054, 0.2485, 0.7482], ["Ti", "1a", 0.5005, 0.7516, 0.251], ["Ti", "1a", 0.5008, 0.0134, 0.4935], ["Ti", "1a", 0.5001, 0.5033, 0.0054], ["Ti", "1a", 0.5867, 0.9074, 0.891], ["Ti", "1a", 0.5969, 0.1571, 0.1457], ["Ti", "1a", 0.6083, 0.4223, 0.4002], ["Ti", "1a", 0.6163, 0.6433, 0.6455], ["O", "1a", 0.1546, 0.3452, 0.7178], ["O", "1a", 0.1404, 0.8629, 0.2047], ["O", "1a", 0.1508, 0.9565, 0.5911], ["O", "1a", 0.1493, 0.4538, 0.0951], ["O", "1a", 0.288, 0.0493, 0.8402], ["O", "1a", 0.3097, 0.1089, 0.2886], ["O", "1a", 0.3085, 0.6049, 0.7992], ["O", "1a", 0.3302, 0.5402, 0.3358], ["O", "1a", 0.4342, 0.7143, 0.0454], ["O", "1a", 0.4488, 0.806, 0.4423], ["O", "1a", 0.4568, 0.2097, 0.5361], ["O", "1a", 0.4456, 0.3044, 0.9468], ["O", "1a", 0.6234, 0.4586, 0.5954], ["O", "1a", 0.6432, 0.8583, 0.7001], ["O", "1a", 0.6435, 0.9553, 0.0918], ["O", "1a", 0.6512, 0.3639, 0.1986], ["O", "1a", 0.7935, 0.6101, 0.2799], ["O", "1a", 0.8117, 0.0409, 0.3444], ["O", "1a", 0.8007, 0.1105, 0.7969], ["O", "1a", 0.8122, 0.5449, 0.8497], ["O", "1a", 0.9513, 0.7265, 0.5476], ["O", "1a", 0.934, 0.2831, 0.4443], ["O", "1a", 0.9479, 0.7981, 0.9466], ["O", "1a", 0.9525, 0.2139, 0.0418]], "relaxed_in": "r²SCAN+U (U = 1.4 eV on Ti)", "starting_structure": "a calculated one from the Materials Project"}, "values": {"refractive_index_at_long_wavelengths": 2.59, "electronic_permittivity": 6.7, "refractive_index_at_589_nm": 2.96, "refractive_index_at_589_nm_by_polarisation": {"at 21° from c": 2.61, "at 47° from a": 3.09, "at 52° from a": 3.16}, "birefringence_at_long_wavelengths": 0.209, "birefringence_at_589_nm": 0.555, "abbe_number": null, "onset_of_direct_absorption_at_1_per_μm_eV": 1.52, "onset_above_band_gap_eV": 0.05, "onset_of_direct_absorption_at_10_per_μm_eV": 1.77, "direct_absorption_at_589_nm_per_μm": 24, "efficiency_of_an_ideal_solar_cell_0.5_μm_thick_by_direct_absorption_percent": 29.9}, "ground_state": {"method": "r²SCAN+U", "program": "dft", "energy_above_hull_meV_per_atom": 30, "magnetic_order": "ferrimagnetic", "kind_of_order_is_decided_in_this_method": false}, "notes_on_the_results": {"notes": ["Those differ slightly, which adds to the error of any difference between the runs, and can by itself fail a check.", "Every transition is moved up by 0.75 eV, which makes the least direct gap 1.51 eV, as in HSE06. The band gap in HSE06 is 1.47 eV, and without phonons nothing is absorbed between the two. The calculated cell is nearly 4 copies of a smaller one, whose bands it folds together, so the least direct gap here may be an indirect gap of that smaller cell.", "The transition across r²SCAN+U's least direct gap, at the zone-boundary point k = (0.5, 0, 0.5) in this cell's folded zone, is weak: its Kane energy 2|p|²/m is 0.03 eV, as a mean over polarisations. No transition at that point up to 3.0 eV higher has a mean Kane energy of 1 eV.", "Some polarisation reaches 1 per μm at 1.51 eV, and at 1.61 eV all of them do, a spread of 0.10 eV. The first polarisation lies at 43° from a and the last at 40° from c, 83° apart.", "Up to 9 eV, the mean ε₂, smoothed by 0.1 eV, has a peak of 6.5 at 2.2 eV.", "Light of 589 nm lies above the direct gap, so the index there is the real part of a complex one, which we haven't tested and which can change fast with the wavelength. The mean index doesn't rise from 656 nm to 486, where it is 3.21 and 2.08, so it has no Abbe number.", "Sunlight (AM1.5G) offers 30.0 mA/cm² above the band gap of 1.47 eV, of which a film 500 nm thick on a mirror, with no reflection at its front, absorbs 27.7. With only the radiative loss of a perfect absorber with that gap, a film's efficiency would be 29.9%.", "The remaining notes are on the crystal's structure and ground state.", "The magnetic order is undecided, since the lowest states are too close to rank with confidence."]}, "run_times": {"this_property": ["HSE06 single point (39 atoms, 16 k-points, spin-polarised): 65 min on 16 vCPUs (AMD EPYC).", "PBEsol+U single point, 2 runs (39 atoms, 8 k-points, spin-polarised): 32 to 51 s each on 4 vCPUs (AMD EPYC).", "PBEsol+U search for the lowest filling of the orbitals (39 atoms, 8 k-points, spin-polarised, light settings): 14 min on 4 vCPUs (AMD EPYC).", "HSE06 single point (39 atoms, 16 k-points, spin-polarised): 2.8 min on 16 vCPUs (AMD EPYC).", "r²SCAN+U single point with independent-particle optics (39 atoms, 96 k-points, 341 bands, k·p interpolation between the k-points, spin-polarised): 7.8 min on 16 vCPUs (AMD EPYC).", "r²SCAN+U single point with independent-particle optics (39 atoms, 96 k-points, 1 k-point for the optics, 123 empty bands, spin-polarised): 9.0 min on 16 vCPUs (Intel Xeon).", "Together these used 24 vCPU-hours."]}}